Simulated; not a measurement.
{"formula": "Sr4Sb2N", "space_group": "I4/mmm", "property": "optical response and colour of a metal", "method": {"name": "r²SCAN+rVV10", "program": "dft", "known_error": "In our tests on 21 metals, its reflectance near 633 nm missed the measured one by 4 percentage points in the median, but by 19 to 28 in copper, TiN and AuAl₂, and in an earlier test by 38 in VN."}, "notes": ["The spectrum is that of independent particles, without local fields or spin–orbit coupling. The free electrons' damping isn't calculated, but taken as 0.1 eV. The transitions between bands are smeared by 0.1 eV, and their lifetimes, which would smooth peaks and dips, are left out.", "A reflectance is a flat surface's at normal incidence, and the colour is that of its mirror reflection in daylight. They and ε are means over polarisations. The film is free-standing and has that mean ε, and the sunlight is AM1.5G. The sphere is far smaller than the wavelength, and a value for a range is a mean over photon energy.", "These are the figures of the magnetic order that is given, and can change much with that order. The plasma energy and colour can be far off if the moments are false.", "The lowest plasmon is taken as the first energy at which ε₁ rises through zero with an ε₂ under 2, or under 5 if that zero is sharp. The strongest peak of energy loss can lie far higher. Over 8 eV ε₁ often grazes zero, so the plasmon can be many eV wide, and another zero could have counted. Its energy hasn't been tested against measurement."], "caution": "The crystal's structure or ground state is in some doubt; see the notes after the results.", "values": {"unscreened_plasma_energy_of_free_electrons_eV": 2.17, "least_unscreened_plasma_energy_over_polarisations_eV": 1.53, "polarisation_of_plasmon_and_onset": "across c", "lowest_plasmon_eV": 9.29, "interband_onset_eV": null, "reflectance_percent": {"450 nm": 27, "550 nm": 20, "633 nm": 16, "650 nm": 15}, "permittivity_at_633_nm": {"ε1": 5.4, "ε2": 0.64}, "interband_ε2": {"0.5 eV": 17, "0.75 eV": 8.1, "1 eV": 4.9, "1.25 eV": 3.0, "1.5 eV": 0.65, "2 eV": 0.61, "3 eV": 4.6, "5 eV": 7.8}, "colour_CIELAB": {"L*": 52, "a*": -1, "b*": -13, "C*": 13}, "sunlight_absorbed_by_an_opaque_piece_percent": 73, "daylight_through_a_10_nm_film_percent": 82, "width_of_hyperbolic_range_eV": 0.0, "absorption_of_a_small_sphere_in_water_um2_per_um3": {"400 to 700 nm": 3.3, "700 to 1350 nm": 13}, "mean_interband_ε2_from_800_to_2500_nm": 5.7}, "structure": {"cell": {"a": 5.039, "c": 17.026}, "sites": [["Sr", "4c", 0, 0.5, 0], ["Sr", "4e", 0, 0, 0.1642], ["Sb", "4e", 0, 0, 0.3616], ["N", "2a", 0, 0, 0]], "relaxed_in": "r²SCAN+rVV10", "starting_structure": "a calculated one from the Alexandria database"}, "ground_state": {"method": "r²SCAN+rVV10", "program": "dft", "energy_above_hull_meV_per_atom": 60, "magnetic_order": "ferromagnetic", "kind_of_order_is_decided_in_this_method": false}, "notes_on_the_results": {"notes": ["The free electrons' plasma energy is 2.17 eV (2.4 across c and 1.5 along c). The plasmon is given for light polarised across c, where the crystal conducts best. That polarisation's ε₁ first rises through zero at 1.21 eV, but with an ε₂ of 2.5 that is too damped to count as a plasmon. With such a loss a zero counts only if its width is under a fifth of its energy, and this one's width is 0.63 eV. The lowest zero that is sharp, or has little loss, is the plasmon at 9.29 eV. By axis, the lowest plasmons are: none under 8 eV (a zero at 1.21 eV is too damped) across c and 1.40 eV (a zero at 0.36 eV is too damped) along c.", "Up to 8 eV, the mean ε₂ of the transitions between bands has a local peak of 11 at 3.4 eV. For light polarised across c, the ε₂ of the transitions between bands is already over 1 at 0.3 eV, the lowest energy that is looked at, so no onset is given. But it falls under 1 higher up. Counting only energies below 5 eV, it stays there longest from 1.47 eV, and that stretch ends at 2.17 eV. A clear window, in which it stays under 1 just above the plasmon, is looked for only where the plasmon lies under 5 eV.", "Between 0.5 and 5 eV, a small sphere of it in water absorbs with its most prominent peak at 1.31 eV, where its cross-section for each volume is 31 μm² per μm³ and ε is −2.8 + 1.9i for the polarisation that absorbs most. By 5 eV that cross-section has risen further, to 59. The sphere's plasmon needs ε₁ near −3.5 and a small ε₂.", "From 4.90 eV to 6.15 eV, ε₁ is negative for one polarisation and positive for another, and that is the widest of several such stretches. But to count as hyperbolic it has to be larger in size than ε₂ in both, and no such range is 0.05 eV wide. Within that stretch it comes nearest at 5.92 eV, where ε is −1.8 + 4.7i across c and 2.1 + 5.6i along c.", "The remaining notes are on the crystal's structure and ground state.", "The magnetic order is undecided, since the lowest states are too close to rank with confidence. DFT often gives a metal weak moments that the real one lacks, so this one's may not be real."]}, "run_times": {"this_property": ["r²SCAN+rVV10 single point with independent-particle optics (7 atoms, 392 k-points, 196-point k-mesh for the optics, 117 bands, k·p interpolation between the k-points, spin-polarised): 38 s on 16 vCPUs (AMD EPYC)."]}}